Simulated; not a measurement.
{"formula": "ScZr2Co3", "space_group": "P-3m1", "property": "magnetic ground state among collinear orders", "method": {"name": "r²SCAN", "program": "dft", "known_error": "On metals of V to Ni other than oxides and halides in our tests, it told rightly whether a magnet has a net moment or is an antiferromagnet in 82 of 96, made strong magnets' net moments 14% too large on average, and gave moments to 13 of 22 that have no magnetic order. Its competing phases and elements may have used any of our builds. Put on one zero, their energies agreed within 0.13 meV per atom in nine of ten, but about one magnetic run in fifty ended in another state."}, "notes": ["The moments are spins alone, and a site's is that within a sphere whose radius is about 0.4 of its atom's shortest bond.", "A label such as Zr1 counts that element's sites, in the structure's order.", "The polarisation is averaged over about 0.1 eV.", "Moments that are too large can reverse the polarisation's sign, as they do in iron.", "In our tests r²SCAN made most magnetic metals' net moments too large, a few by over half. A weak moment can be several times too large, and even a large one may not be real."], "caution": "Some of these results are doubtful; see the notes after them.", "structure": {"cell": {"a": 4.508, "c": 11.044}, "sites": [["Sc", "2d", "1/3", "2/3", 0.1648], ["Zr", "1a", 0, 0, 0], ["Zr", "1b", 0, 0, 0.5], ["Zr", "2d", "1/3", "2/3", 0.6714], ["Co", "2c", 0, 0, 0.2518], ["Co", "2d", "1/3", "2/3", 0.419], ["Co", "2d", "1/3", "2/3", 0.9174]], "relaxed_in": "r²SCAN", "starting_structure": "a calculated one from the Alexandria database"}, "values": {"magnetic_order": "ferromagnetic", "kind_of_order_is_decided_in_this_method": true, "net_moment_μB_per_formula_unit": 2.2, "magnetisation_T": 0.26, "site_moments_μB": {"Sc": -0.27, "Zr1": -0.29, "Zr2": -0.28, "Zr3": -0.28, "Co1": 1.36, "Co2": 1.42, "Co3": 1.36}, "spin_polarisation_at_fermi_level_percent": 59, "list_of_orders": [{"order": "parallel spins", "energy_meV_per_magnetic_atom": 0}, {"order": "spins opposed in all of the Co2–Co2 pairs at 3.16 Å, none of the Co3–Co3 pairs at 3.18 Å and none of the Co1–Co2 pairs at 3.19 Å", "energy_meV_per_magnetic_atom": 28}, {"order": "spins opposed in none of the Co2–Co2 pairs at 3.16 Å, all of the Co3–Co3 pairs at 3.18 Å and none of the Co1–Co2 pairs at 3.19 Å", "energy_meV_per_magnetic_atom": 50}]}, "ground_state": {"method": "r²SCAN", "program": "dft", "energy_above_hull_meV_per_atom": 0}, "notes_on_the_results": {"notes": ["By their coarse meshes of k-points, the list's energies can be several meV off.", "The opposed moments on Sc and Zr are too small to count in the order's name, and over 0.5 μB they would make it ferrimagnetic.", "This is the lowest state found from 34 collinear starts. The list's distances and energies, per Co, are from rougher runs with fewer k-points, on the structure relaxed from parallel spins. With the two compared states relaxed and with the full k-points, the best other state lies 26 meV per Co higher. The best other state turns over less often than the simplest orders do, as with two layers up and two down, or unevenly, as with one spin in four. Against parallel spins, the lowest of the simplest lies at +80 meV per Co with the full k-points. The list leaves out further states, from +52 up."]}}